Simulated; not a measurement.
{"formula": "CaPt2ZnSi", "space_group": "P4/nmm", "property": "band gap", "method": {"name": "HSE06, without phonons or spin–orbit coupling", "program": "dft", "known_error": "In our tests HSE06 closed several narrow gaps, of up to 0.3 eV, and an optical one of 0.75 eV. A zero can also be false where the real crystal has a lower symmetry."}, "structure": {"origin_choice": 2, "cell": {"a": 4.126, "c": 10.469}, "sites": [["Ca", "2c", 0.25, 0.25, 0.2517], ["Pt", "2a", 0.75, 0.25, 0], ["Pt", "2c", 0.25, 0.25, 0.6507], ["Zn", "2b", 0.75, 0.25, 0.5], ["Si", "2c", 0.25, 0.25, 0.874]], "relaxed_in": "r²SCAN", "starting_structure": "a guess, made by putting other elements into another crystal's structure, and relaxing or resizing it with learned potentials"}, "values": {"band_gap_eV": 0.0, "band_gap_with_spin_orbit_eV": null}, "ground_state": {"method": "r²SCAN", "program": "dft", "energy_above_hull_meV_per_atom": 0, "band_gap_eV": 0.0, "band_gap_with_spin_orbit_eV": 0.0, "magnetic_order": "none"}, "notes_on_the_results": {"notes": ["HSE06 with spin–orbit coupling wasn't run, since so plain a metal would have no gap with it either."]}, "run_times": {"this_property": ["HSE06 single point with band energies (10 atoms, 147 k-points, bands at 5 k-points): 36 s on 16 vCPUs (AMD EPYC)."]}}